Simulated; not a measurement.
{"property": "binding energies and charge levels of a defect pair", "host": "α-Al₂O₃", "formula": "Al2O3", "space_group": "R-3c", "defect": "Ga on a site of Al next to an interstitial Cu", "symbol": "Ga_Al–Cu_i", "method": "The defects' values and the gaps are calculated by DFT, and not measured. The main ones are the hybrid HSE06's, with PBE0's and r²SCAN's beside them where those were obtained. The program is the DFT code, a plane-wave PAW code, at 420 eV, with one mean-value k-point in each supercell. In every functional the cell is held at r²SCAN's lattice, and the host's sites and the distances between them are r²SCAN's. At each charge r²SCAN relaxed many starts in the small cell (sites, bonds made or broken, spins and random moves), and the best of those in the main cell. HSE06 then relaxed the best few at the charges that might be stable, with further starts where a carrier might settle on one atom. PBE0, whose gap is wider, relaxed HSE06's lowest states again. Charged cells have Kumagai and Oba's correction (Phys. Rev. B 89, 195205), by our own code, with the static permittivity. Band edges are the perfect crystal's in the same functional, a hybrid's from a coarse mesh plus r²SCAN's change to a fine one, and they aren't shifted to the measured gap. As a check of the size, r²SCAN's lowest structures were relaxed again in the large cell. There is no spin–orbit coupling, dispersion term or vibrational energy. Each run's spin is collinear and fixed. Open shells with no net spin were tried only on dangling bonds in a covalent crystal, or where some moments had turned over by themselves. Holes on separate anions were mostly tried only with parallel spins, so their net spin is undecided.", "known_error": "Against 60 measured levels of pairs, most of them in Si and none a deep one in an oxide, this method's HSE06 missed by 0.09 eV on average and by at most 0.42, so close levels or spins may be in the wrong order, and 14 of the 60 came out metastable or at or beyond a band's edge. Against 18 measured binding energies HSE06 missed by 0.21 eV on average and by at most 0.74, nearly always binding too strongly. Other functionals' values weren't checked against measurements. Levels in wide-gap oxides and nitrides are probably less sure, since they move with the share of exact exchange. The large cell moved about 95% of r²SCAN's levels and bindings by 0.09 eV or less, though it tends to move a layered host's further. Searching 61 defects again, with three times the random moves, found a lower state in HSE06 for 5 of them, by 0.2 to 0.5 eV, and at 7 of 183 stable charges.", "definitions": "The two parts are nearest neighbours of their kinds of site, and an interstitial lies beside its partner or on an atom beside it. A binding energy is the separate parts' energy less the pair's, so it's positive where they attract. At a fixed charge the parts share it in the cheapest way that their counted states allow, which may leave a hole (h⁺) or an electron (e⁻) to the crystal. At a given Fermi level each has its own stable charge, and electrons come and go at that level. A neutral defect is the lowest of its neutral state and its charged ones with their carriers given to the crystal, at the band's edge or self-trapped. Each charge has the lowest sites, shape and spin that were found for it, so a level may join states on unlike sites. Levels are thermodynamic. Stable charges, structures and unlabelled values are HSE06's. A level at or just beyond an edge is of a localised state, and may lie inside the real gap, above all where HSE06's is too narrow. Another functional's values are for the same charges, from its own valence band, and may lie outside its own gap. They're left out where no such state was obtained in it, or its lowest isn't counted. A state isn't counted if a carrier has over 30% of its weight spread on the far half of the atoms, so shallow, hydrogen-like levels are missing, and such a donor or acceptor shows as charged across the gap. Nor is one in which the host breaks down at an extreme charge, by joining its anions with more holes than the parts bring or by further atoms leaving their sites, though most that have a milder charge's shape do count, as do most pairs with v_O at +2. Such states weren't searched in full. A state's energy is its cell's less the perfect cell's, with its electrons exchanged at the valence band's top and no reservoir for its atoms. Its nearest atoms are in Å from its middle. An atom's moment is the spin in its share of the cell, which can be a neighbour's dangling bond's. A small v is a vacancy.", "notes_with_values_in_HSE06_unless_they_name_another_method": ["Some of these results are doubtful; see the notes after them."], "band_gap_eV": {"HSE06": 8.11, "PBE0": 8.86, "r2SCAN": 7.14}, "binding_energies": {"at_fixed_charge": [{"reaction": "Ga_Al(0) + Cu_i(+3) → Ga_Al–Cu_i(+3)", "binding_eV": {"HSE06": 0.13, "PBE0": 0.13, "r2SCAN": 0.16, "r2SCAN_in_the_large_cell": 0.09}}, {"reaction": "Ga_Al(0) + Cu_i(+2) → Ga_Al–Cu_i(+2)", "binding_eV": {"HSE06": 0.07, "PBE0": 0.07, "r2SCAN": 0.09, "r2SCAN_in_the_large_cell": 0.08}}, {"reaction": "Ga_Al(0) + Cu_i(+1) → Ga_Al–Cu_i(+1)", "binding_eV": {"HSE06": 0.07, "PBE0": 0.07, "r2SCAN": 0.08, "r2SCAN_in_the_large_cell": 0.08}}, {"reaction": "Ga_Al(0) + Cu_i(-1) → Ga_Al–Cu_i(-1)", "binding_eV": {"HSE06": 1.69, "PBE0": 1.7, "r2SCAN": 1.61, "r2SCAN_in_the_large_cell": 1.65}}], "by_fermi_level_in_HSE06": [{"fermi_level": "the valence band's top", "reaction": "Ga_Al(+1) + Cu_i(+3) + e⁻ → Ga_Al–Cu_i(+3)", "binding_eV": {"HSE06": -0.03}}, {"fermi_level": "mid-gap", "reaction": "Ga_Al(0) + Cu_i(+1) → Ga_Al–Cu_i(+1)", "binding_eV": {"HSE06": 0.07}}, {"fermi_level": "the conduction band's bottom", "reaction": "Ga_Al(-2) + Cu_i(-1) → Ga_Al–Cu_i(-1) + 2 e⁻", "binding_eV": {"HSE06": 0.47}}], "between_neutral_defects_in_HSE06": {"binding_eV": {"HSE06": 1.23}, "with_their_carriers_in_the_crystal": []}}, "stable_charges_in_HSE06": [3, 2, 1, -1], "charge_transition_levels": [{"transition": "(+3/+2)", "above_valence_band_eV": {"HSE06": 0.84, "PBE0": 1.22, "r2SCAN": 0.51, "r2SCAN_in_the_large_cell": 0.48}, "below_conduction_band_in_HSE06_eV": 7.27}, {"transition": "(+2/+1)", "above_valence_band_eV": {"HSE06": 2.78, "PBE0": 3.17, "r2SCAN": 2.06, "r2SCAN_in_the_large_cell": 2.06}, "below_conduction_band_in_HSE06_eV": 5.33}, {"transition": "(+1/-1)", "above_valence_band_eV": {"HSE06": 6.43, "PBE0": 6.81, "r2SCAN": 5.6, "r2SCAN_in_the_large_cell": 5.57}, "below_conduction_band_in_HSE06_eV": 1.68}], "levels_of_metastable_charges_between": [{"transition": "(+1/0)", "above_valence_band_eV": {"HSE06": 6.55, "r2SCAN": 5.65}, "below_conduction_band_in_HSE06_eV": 1.55}, {"transition": "(0/-1)", "above_valence_band_eV": {"HSE06": 6.3, "r2SCAN": 5.55}, "below_conduction_band_in_HSE06_eV": 1.8}], "parts_alone": {"Ga_Al": {"stable_charges_in_HSE06": [1, 0, -2], "charge_transition_levels": [{"transition": "(+1/0)", "above_valence_band_eV": {"HSE06": 0.16, "PBE0": 0.54}, "below_conduction_band_in_HSE06_eV": 7.94}, {"transition": "(0/-2)", "above_valence_band_eV": {"HSE06": 7.5, "PBE0": 7.88, "r2SCAN": 6.73, "r2SCAN_in_the_large_cell": 6.73}, "below_conduction_band_in_HSE06_eV": 0.61}], "levels_of_metastable_charges_between": [{"transition": "(0/-1)", "above_valence_band_eV": {"HSE06": 7.8, "PBE0": 8.19, "r2SCAN": 6.99, "r2SCAN_in_the_large_cell": 6.99}, "below_conduction_band_in_HSE06_eV": 0.31}, {"transition": "(-1/-2)", "above_valence_band_eV": {"HSE06": 7.19, "PBE0": 7.57, "r2SCAN": 6.47, "r2SCAN_in_the_large_cell": 6.46}, "below_conduction_band_in_HSE06_eV": 0.91}]}, "Cu_i": {"stable_charges_in_HSE06": [3, 2, 1, -1], "charge_transition_levels": [{"transition": "(+3/+2)", "above_valence_band_eV": {"HSE06": 0.78, "PBE0": 1.16, "r2SCAN": 0.44, "r2SCAN_in_the_large_cell": 0.47}, "below_conduction_band_in_HSE06_eV": 7.33}, {"transition": "(+2/+1)", "above_valence_band_eV": {"HSE06": 2.78, "PBE0": 3.17, "r2SCAN": 2.05, "r2SCAN_in_the_large_cell": 2.06}, "below_conduction_band_in_HSE06_eV": 5.33}, {"transition": "(+1/-1)", "above_valence_band_eV": {"HSE06": 7.24, "PBE0": 7.62, "r2SCAN": 6.36, "r2SCAN_in_the_large_cell": 6.36}, "below_conduction_band_in_HSE06_eV": 0.87}], "levels_of_metastable_charges_between": [{"transition": "(+1/0)", "above_valence_band_eV": {"HSE06": 7.71, "PBE0": 8.1, "r2SCAN": 6.81, "r2SCAN_in_the_large_cell": 6.8}, "below_conduction_band_in_HSE06_eV": 0.4}, {"transition": "(0/-1)", "above_valence_band_eV": {"HSE06": 6.76, "PBE0": 7.14, "r2SCAN": 5.92, "r2SCAN_in_the_large_cell": 5.91}, "below_conduction_band_in_HSE06_eV": 1.34}]}}, "states": [{"method": "HSE06", "charge": 3, "stable_for_fermi_levels_eV": [0.0, 0.84], "net_spin_μB": 2, "structure": "One Cu lies between the sites, with 6 O at 1.90 to 1.92 Å and 2 Al at 2.28 to 2.29 Å. One Ga lies on a 6-fold site of Al, with 6 O at 1.85 to 2.20 Å. Those two atoms are 3.78 Å apart. Its largest moments, in μB, are 1.01 on Cu, 0.16 on O, 0.16 on O, 0.16 on O, 0.15 on O and 0.15 on O.", "energy_eV": {"HSE06": -9868.756}, "of_which_Kumagai_Oba_correction_eV": 2.036, "nearest_atoms": ["Cu 1.22 0.69 1.26", "Ga -1.22 -0.69 -1.26", "O -2.91 -0.57 -2.02", "O -0.39 -2.21 -2.00", "O 0.42 -0.65 0.19", "O -0.22 0.71 -2.08", "O 2.04 2.04 2.35", "O 1.98 -0.69 2.35", "O -0.36 0.72 2.34", "O 2.80 0.66 0.17", "O 0.46 2.07 0.17", "O -1.87 -1.97 0.19", "O -1.89 0.57 0.20", "Al 1.22 0.69 3.54", "Al 1.24 0.69 -1.02"], "next_state_found": {"method": "HSE06", "higher_by_eV": {"HSE06": 0.1}, "net_spin_μB": 2, "structure": "One Ga lies on a 6-fold site of Al, with 6 O at 1.84 to 2.21 Å. One Cu lies between the sites, with 6 O at 1.91 to 1.92 Å and 2 Al at 2.28 to 2.29 Å. Those two atoms are 2.89 Å apart. Its largest moments, in μB, are 1.01 on Cu, 0.16 on O, 0.16 on O, 0.15 on O, 0.15 on O and 0.15 on O."}}, {"method": "HSE06", "charge": 2, "stable_for_fermi_levels_eV": [0.84, 2.78], "net_spin_μB": 1, "structure": "One Cu lies between the sites, with 6 O at 1.89 to 2.04 Å and 2 Al at 2.24 to 2.25 Å. One Ga lies on a 6-fold site of Al, with 6 O at 1.86 to 2.17 Å. Those two atoms are 3.75 Å apart. Its largest moments, in μB, are 0.70 on Cu.", "energy_eV": {"HSE06": -9867.919}, "of_which_Kumagai_Oba_correction_eV": 1.046, "nearest_atoms": ["Cu -1.21 0.71 1.25", "Ga 1.21 -0.71 -1.25", "O 1.95 -2.23 -2.03", "O 2.11 0.76 -2.01", "O 0.36 0.67 0.19", "O -2.78 0.76 2.32", "O -0.50 -0.55 -2.09", "O -0.43 -0.75 2.38", "O -1.97 2.16 0.11", "O -0.30 2.12 2.41", "O 2.64 -0.65 0.19", "O -2.09 -0.71 0.09", "O 0.45 -1.94 0.19", "Al -1.17 0.71 3.49", "Al -1.23 0.71 -1.00"], "next_state_found": {"method": "HSE06", "higher_by_eV": {"HSE06": 0.03}, "net_spin_μB": 1, "structure": "One Cu lies between the sites, with 6 O at 1.92 to 2.05 Å and 2 Al at 2.25 to 2.26 Å. One Ga lies on a 6-fold site of Al, with 6 O at 1.85 to 2.20 Å. Those two atoms are 2.85 Å apart. Its largest moments, in μB, are 0.70 on Cu."}}, {"method": "HSE06", "charge": 1, "stable_for_fermi_levels_eV": [2.78, 6.43], "net_spin_μB": 0, "structure": "One Cu lies between the sites, with 6 O at 2.05 to 2.07 Å and 2 Al at 2.18 to 2.20 Å. One Ga lies on a 6-fold site of Al, with 6 O at 1.86 to 2.11 Å. Those two atoms are 4.74 Å apart.", "energy_eV": {"HSE06": -9865.143}, "of_which_Kumagai_Oba_correction_eV": 0.353, "nearest_atoms": ["Cu 0.00 0.00 2.37", "Ga 0.00 0.00 -2.37", "O -0.96 1.44 -3.05", "O -0.77 -1.55 -3.05", "O 1.73 0.11 -3.05", "O -0.78 1.53 1.25", "O -0.93 -1.44 1.25", "O 1.71 -0.08 1.25", "O 0.92 1.43 3.55", "O -1.70 0.08 3.55", "O 0.78 -1.51 3.55", "O -1.50 -0.01 -0.88", "O 0.75 -1.29 -0.88", "O 0.74 1.30 -0.88", "Al 0.00 0.00 0.19", "Al 0.00 0.00 4.57"], "next_state_found": {"method": "HSE06", "higher_by_eV": {"HSE06": 0.04}, "net_spin_μB": 0, "structure": "One Ga lies on a 6-fold site of Al, with 6 O at 1.87 to 2.15 Å. One Cu lies between the sites, with 6 O at 2.04 to 2.09 Å and 2 Al at 2.18 to 2.20 Å. Those two atoms are 2.80 Å apart."}}, {"method": "HSE06", "charge": 0, "stable_for_fermi_levels_eV": null, "net_spin_μB": 1, "structure": "One Cu lies between the sites, with 1 Ga at 2.10 Å, 6 O at 2.12 to 2.17 Å and 1 Al at 2.27 Å. One Ga lies 0.33 Å from a 6-fold site of Al, with 6 O at 1.91 to 2.31 Å and 1 Cu at 2.10 Å. Those two atoms are 2.10 Å apart. Its largest moments, in μB, are 0.33 on Ga, 0.17 on Cu, 0.11 on O, 0.11 on O and 0.11 on O.", "energy_eV": {"HSE06": -9858.59}, "of_which_Kumagai_Oba_correction_eV": 0}, {"method": "HSE06", "charge": -1, "stable_for_fermi_levels_eV": [6.43, 8.11], "net_spin_μB": 0, "structure": "One Al lies between the sites, with 3 O at 1.74 Å and 1 Ga at 2.22 Å. One Cu lies between the sites, with 6 O at 1.91 to 2.48 Å and 1 Al at 2.31 Å. One Ga lies 0.70 Å from a 6-fold site of Al, with 3 O at 1.93 Å and 1 Al at 2.22 Å. A 6-fold site of Al is empty, 1.13 Å from the Al, 1.18 Å from the Cu and 3.35 Å from the Ga.", "energy_eV": {"HSE06": -9852.287}, "of_which_Kumagai_Oba_correction_eV": -0.016, "nearest_atoms": ["Al 0.00 0.00 -0.30", "Cu 0.00 0.00 2.00", "Ga 0.00 0.00 -2.52", "O 0.93 1.47 -0.32", "O 0.81 -1.55 -0.32", "O -1.74 0.07 -0.32", "O 1.89 -0.14 1.73", "O -1.07 -1.56 1.73", "O -0.82 1.71 1.73", "O -0.84 -1.71 -2.80", "O -1.06 1.58 -2.80", "O 1.90 0.13 -2.80", "O 0.73 -1.48 3.85", "O 0.92 1.38 3.85", "O -1.65 0.11 3.85"], "next_state_found": {"method": "HSE06", "higher_by_eV": {"HSE06": 0.25}, "net_spin_μB": 0, "structure": "One Cu lies between the sites, with 1 Ga at 2.08 Å, 6 O at 2.10 to 2.33 Å and 1 Al at 2.23 Å. One Ga lies on a 6-fold site of Al, with 6 O at 1.98 to 2.42 Å, 1 Cu at 2.08 Å and 1 Al at 2.51 Å. Those two atoms are 2.08 Å apart."}}, {"method": "HSE06", "charge": -2, "stable_for_fermi_levels_eV": null, "net_spin_μB": 1, "structure": "One Cu lies between the sites, with 5 O at 1.97 to 2.49 Å, 1 Ga at 2.11 Å and 3 Al at 2.18 to 2.52 Å. One Ga lies on a 6-fold site of Al, with 6 O at 1.99 to 2.47 Å and 1 Cu at 2.11 Å. Those two atoms are 2.11 Å apart. Of the host's other atoms, these have drawn apart: Al–O from 1.86 to 2.52 Å. Its largest moments, in μB, are 0.26 on Al, 0.21 on Cu and 0.13 on O.", "energy_eV": {"HSE06": -9843.608}, "of_which_Kumagai_Oba_correction_eV": 0.27}, {"method": "HSE06", "charge": -3, "stable_for_fermi_levels_eV": null, "net_spin_μB": 0, "structure": "One Ga lies between the sites, with 6 O at 2.07 to 2.60 Å, 1 Cu at 2.08 Å and 1 Al at 2.31 Å. One Cu lies 0.71 Å from a 6-fold site of Al, with 4 O at 1.87 to 2.34 Å, 1 Ga at 2.08 Å and 2 Al at 2.33 to 2.43 Å. Those two atoms are 2.08 Å apart.", "energy_eV": {"HSE06": -9835.86}, "of_which_Kumagai_Oba_correction_eV": 0.882}, {"method": "HSE06", "charge": -4, "stable_for_fermi_levels_eV": null, "net_spin_μB": 1, "structure": "One Cu lies 0.92 Å from a 6-fold site of Al, with 3 O at 1.96 Å and 1 Ga at 2.29 Å. One Ga lies between the sites, with 3 O at 1.97 Å, 1 Al at 2.27 Å and 1 Cu at 2.29 Å. Those two atoms are 2.29 Å apart. Of the host's other atoms, these have drawn together: Al–Al from 3.85 to 2.44 Å. Of the host's other atoms, these have drawn apart: O–Al from 1.97 to 3.09 Å, Al–O from 1.97 to 3.09 Å and Al–O from 1.97 to 3.09 Å. Its largest moments, in μB, are 0.29 on Ga and 0.27 on Cu.", "energy_eV": {"HSE06": -9826.929}, "of_which_Kumagai_Oba_correction_eV": 1.799}], "search": {"charges_tried": [-5, -4, -3, -2, -1, 0, 1, 2, 3, 4], "r2SCAN_relaxations_in_the_small_cell": 551, "r2SCAN_relaxations_in_the_main_cell": 69, "HSE06_relaxations": 28}, "host_crystal": {"lattice": "relaxed in r²SCAN", "primitive_cell_Å": ["-4.7587 0.0000 0.0000", "2.3794 -4.1212 0.0000", "-2.3794 1.3737 4.3315"], "atoms_Å": ["Al -4.7587 0.0000 1.9243", "Al 0.0000 -2.7474 2.4072", "Al -2.3794 -1.3737 0.2415", "Al -2.3794 -1.3737 4.0901", "O -3.3008 0.0000 3.2487", "O -1.4579 -2.7474 1.0829", "O -3.1083 -2.8586 3.2487", "O -1.6504 0.1112 1.0829", "O -0.7289 -1.2626 3.2487", "O -4.0298 -1.4849 1.0829"], "static_permittivity_in_r2SCAN_xx_yy_zz": [9.3, 9.3, 11.3], "supercells": {"small": {"atoms": 80, "nearest_image_Å": 9.5}, "main": {"atoms": 190, "nearest_image_Å": 12.7, "matrix": [[-2, -3, -1], [0, 2, -1], [3, 0, -1]], "k_point": [0.23, -0.23, -0.25]}, "large": {"atoms": 380, "nearest_image_Å": 16.1}}}, "notes_on_the_results": {"notes_with_values_in_HSE06_unless_they_name_another_method": ["Ga_Al–Cu_i(-1) has more of the host's atoms off their sites than at +1, so its further carriers may be held by the rearranged host as much as by the defect.", "Ga_Al–Cu_i(-4) has a state in which atoms of the host have left their sites, which isn't counted, whether the host or a guest holds the further electrons. It would lie under the more positive charges for a Fermi level above 8.06 eV.", "Ga_Al–Cu_i(-2) has a state in which atoms of the host have left their sites, which isn't counted, whether the host or a guest holds the further electrons. It would lie under the more positive charges for a Fermi level above 7.29 eV.", "Ga_Al(-2) has more electrons than such parts usually hold, near the conduction band, so some may be the host's own.", "Cu_i(-1) has more of the host's atoms off their sites than at +1, so its further carriers may be held by the rearranged host as much as by the defect.", "Cu_i(-3) has a state in which atoms of the host have left their sites to take the further electrons, which isn't counted. It would lie under the more positive charges for a Fermi level above 7.83 eV."]}, "run_times": ["search of many r²SCAN relaxations, four at a time, in the small cell, 13 runs (80 to 81 atoms): 434 to 1,169 s each on 16 vCPUs (AMD EPYC).", "r²SCAN relaxation, in the main cell, 70 runs: 32 to 237 s each on 8 vCPUs (AMD EPYC, Intel Xeon).", "HSE06 band edges, in the primitive cell (10 atoms): 9 s on 32 vCPUs (AMD EPYC).", "r²SCAN band edges, in the primitive cell, 2 runs (10 atoms): 8 to 29 s each on 32 vCPUs (AMD EPYC).", "HSE06 relaxation, in the main cell, 29 runs: 5 to 18 s each on one H100.", "r²SCAN relaxation, in the large cell: 32 s on 32 vCPUs (AMD EPYC).", "r²SCAN relaxation, in the large cell, 5 runs: 5 to 9 s each on one H100.", "PBE0 relaxation, in the main cell, 6 runs: 5 to 10 s each on one H100.", "PBE0 band edges, in the primitive cell (10 atoms): 10 s on 32 vCPUs (AMD EPYC)."]}